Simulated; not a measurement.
{"formula": "Tl8TeI3Cl3", "space_group": "R-3m", "property": "Bader charges", "method": {"name": "r²SCAN+rVV10, with Bader's analysis of the density", "program": "our DFT code", "known_error": "In our tests on over 100 crystals, our DFT code's and VASP's mean charges of an element differed by 0.01 e in the median, and by about 0.3 e at most, in perchlorates, where our DFT code's match a calculation with all the electrons."}, "notes": ["Sites are numbered by element in the order of the structure's list, and are given only where an element's atoms differ by 0.05 e or more.", "A Bader charge is not an oxidation state: in a salt it's usually smaller, and in an alloy it also counts how the atoms share the space.", "Our own script averages the atoms' charges, and gives any maximum of the density on a bond between two like atoms of a non-metal or metalloid to those atoms.", "The values leave out spin–orbit coupling.", "The remaining notes are on the crystal's structure and ground state.", "Without spin–orbit coupling, the gap in r²SCAN+rVV10 of a halide of Tl or Pb is typically about 10% too narrow.", "With spin–orbit coupling a gap in r²SCAN+rVV10 is usually too narrow, so it needn't be nearer the real one than the gap without."], "structure": {"cell": {"a": 9.093, "c": 23.95}, "sites": [["Tl", "6c", 0, 0, 0.2596], ["Tl", "18h", 0.1603, 0.8397, 0.5909], ["Te", "3a", 0, 0, 0], ["I", "9d", 0.5, 0, 0.5], ["Cl", "9e", 0.5, 0, 0]], "relaxed_in": "r²SCAN+rVV10", "starting_structure": "a calculated one from the Alexandria database"}, "values": {"mean_charges_e": {"Tl": 0.59, "Te": -0.78, "I": -0.59, "Cl": -0.73}, "charges_of_unlike_sites_e": {"Tl1": 0.65, "Tl2": 0.57}, "mean_basin_volumes_Å3": {"Tl": 35.0, "Te": 45.9, "I": 48.2, "Cl": 31.1}}, "ground_state": {"method": "r²SCAN+rVV10", "program": "our DFT code", "energy_above_hull_meV_per_atom": 60, "magnetic_order": "none"}, "run_times": {"this_property": ["Our DFT code, r²SCAN+rVV10 single point with Bader charges (15 atoms, 4×4×4 k-mesh): 69 s on 4 vCPUs (Intel Xeon)."]}}